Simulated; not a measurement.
{"formula": "AcTiTaO6", "space_group": "C2", "property": "relaxed structure and formation energy", "method": {"name": "r²SCAN", "program": "dft", "known_error": "On oxides and halides in our tests, it missed measured formation enthalpies by 0.07 eV per atom and volumes by 1% on average."}, "notes": ["A learned potential took the relaxation's first steps, and DFT finished it. No distortion of lower symmetry was looked for, except any that an order of spins or orbitals brings, so the crystal may be unstable against one.", "The values with spin–orbit coupling rest on a further run, with no atom moved. All the others leave it out.", "The hull is built from a list of measured and predicted phases of these elements, in the same method. Most of those were relaxed by a learned potential and then loosely by DFT, which in a few left the potential's cell as it was.", "In our tests the cohesive energies of 22 transition metals missed by 0.4 eV per atom on average, and a compound carries its elements' errors in proportion.", "A label such as Ac1 counts that element's sites, in the structure's order.", "The formation energy is relative to fcc Ac, ω-Ti (lower in r²SCAN than its usual form), bcc Ta and O₂ molecules.", "Our list of phases has no other structure of this formula, so none was compared.", "Actinium has no stable isotope, so this crystal is radioactive.", "In a wide-gap oxide of Ti, V, Nb, Ta, Mo or W, the gap in r²SCAN is typically 0 to 15% below the measured edge of absorption, by our tests."], "structure": {"cell": {"a": 11.64, "b": 8.947, "c": 5.287, "beta": 115.1}, "sites": [["Ac", "2a", 0, 0, 0], ["Ac", "2b", 0, 0.4078, 0.5], ["Ti", "4c", 0.2414, 0.621, 0.2083], ["Ta", "4c", 0.2384, 0.7861, 0.7047], ["O", "4c", 0.1414, 0.1666, 0.4003], ["O", "4c", 0.1416, 0.2417, 0.8987], ["O", "4c", 0.1437, 0.9488, 0.7642], ["O", "4c", 0.1466, 0.778, 0.2948], ["O", "4c", 0.1471, 0.6272, 0.8001], ["O", "4c", 0.1483, 0.4626, 0.2699]], "relaxed_in": "r²SCAN", "before_relaxation": {"source": "a guess, made by putting other elements into another crystal's structure, and relaxing or resizing it with learned potentials", "space_group": "C2", "cell": {"a": 11.524, "b": 8.9, "c": 5.277, "beta": 115.06}, "sites": [["Ac", "2a", 0, 0, 0], ["Ac", "2b", 0, 0.4019, 0.5], ["Ti", "4c", 0.2394, 0.6184, 0.2068], ["Ta", "4c", 0.2353, 0.7822, 0.7017], ["O", "4c", 0.1416, 0.1639, 0.404], ["O", "4c", 0.1418, 0.2387, 0.9026], ["O", "4c", 0.1431, 0.9452, 0.7685], ["O", "4c", 0.144, 0.7771, 0.2913], ["O", "4c", 0.1447, 0.6217, 0.7956], ["O", "4c", 0.1488, 0.4599, 0.2746]]}}, "values": {"formation_energy_eV_per_atom": -3.484, "energy_above_hull_meV_per_atom": 0, "cohesive_energy_eV_per_atom": 7.17, "band_gap_eV": 3.94, "gap_is_direct": false, "least_direct_gap_eV": 4.0, "density_g_per_cm3": 7.35, "volume_Å3_per_atom": 13.85, "magnetic_order": "none", "formation_energy_with_spin_orbit_eV_per_atom": -3.48, "band_gap_with_spin_orbit_eV": 3.89, "least_direct_gap_with_spin_orbit_eV": 3.97, "dimensions_of_bonding": 3, "is_polar": true, "nearest_neighbours_Å": {"Ti–O": 1.89, "Ta–O": 1.93, "Ac–O": 2.52}, "neighbours": {"Ac1 and Ac2": "8 O at 2.52 to 2.90 Å [more O from 3.69 Å]", "Ti": "6 O at 1.89 to 2.01 Å [TiO₆ octahedron, angles 79 to 101°]", "Ta": "6 O at 1.93 to 2.03 Å [TaO₆ octahedron, angles 78 to 102°]", "O1 and O2": "1 Ti at 1.98 to 2.00 Å, 1 Ta at 2.01 to 2.02 Å (Ti–O–Ta 98°) and 2 Ac (1 at 2.53 to 2.54 and 1 at 2.89 to 2.90 Å)", "O3, O4, O5 and O6": "1 Ta at 1.93 to 2.03 Å, 1 Ti at 1.89 to 2.01 Å (Ta–O–Ti 100 to 101°) and 1 Ac at 2.52 to 2.65 Å"}, "shortest_distances_of_other_pairs_Å": {"Ti–Ta": 3.02, "Ac–Ti": 3.75, "Ac–Ta": 3.77}, "lowest_mixture_of_other_formulas": [{"formula": "AcTaO4", "space_group": "Cmc2_1", "share_of_atoms": 0.667, "formation_energy_eV_per_atom": -3.532, "structure_is_by_analogy": true}, {"formula": "TiO2", "space_group": "I4_1/amd", "share_of_atoms": 0.333, "formation_energy_eV_per_atom": -3.326, "structure_is_from": "the Materials Project"}], "energy_above_that_mixture_meV_per_atom": -20}, "notes_on_the_results": {"notes": ["Through its 8 O, each Ac shares edges with 2 Ac, 2 Ti and 2 Ta, and corners with 4 Ti and 4 Ta. Through its 6 O, Ti shares edges with 2 Ac and 3 Ta, and corners with 4 Ac. Through its 6 O, Ta shares edges with 2 Ac and 3 Ti, and corners with 4 Ac.", "The TiO₂ in the mixture lies 14 meV per atom below its usual form, which is in space group P4_2/mnm (COD 9001681).", "The relaxed crystal is itself among the listed phases, one built by analogy with a form of LaTiTaO₆.", "No moments survive from a start with parallel spins.", "The band gap is indirect, from a point near k = (1, 0, −0.25) to the zone-boundary point k = (0.5, 0.5, −0.5). The least direct gap lies at the zone-boundary point k = (0.5, 0.5, −0.5). Here k is in the reciprocal axes of the conventional cell."]}, "run_times": {"relaxation_and_ground_state": ["The learned potential PET-MAD, first guess at the structure, which DFT may not use (18 atoms): 14 s on 4 vCPUs (Intel Xeon).", "r²SCAN single point, 2 runs (18 atoms): 27 s (30 k-points) and 62 s (36 k-points, spin-polarised) on 4 vCPUs.", "r²SCAN single point (18 atoms, 175 k-points): 19 s on 16 vCPUs (AMD EPYC).", "r²SCAN relaxation (18 atoms, 36 k-points, 10 steps): 72 s on 16 vCPUs (AMD EPYC).", "r²SCAN single point with band energies (18 atoms, 36 k-points, bands at 79 k-points): 26 s on 16 vCPUs (Intel Xeon).", "r²SCAN single point with band energies (18 atoms, 36 k-points, bands at 33 k-points): 46 s on 4 vCPUs (AMD EPYC).", "r²SCAN+SOC single point with band energies (18 atoms, 30 k-points, bands at 12 k-points): 55 s on 16 vCPUs (AMD EPYC).", "Together these used 56 vCPU-minutes."]}}